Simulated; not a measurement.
{"material": "amorphous Ge₁₆Se₈₄", "family": "selector and phase-change alloys", "design": {"base": "Se", "second": "Ge", "second_percent": 16, "third": null, "third_percent": 0, "fourth": null, "fourth_percent": 0}, "nominal_atomic_percent": {"Ge": 16.0, "Se": 84.0}, "method": "One cell of this glass, which learned potentials quenched from the melt and DFT then relaxed. One cell's values scatter about the glass's. The melts were cooled under a load, which was chosen to bring six trial glasses near their measured densities. So fast a quench leaves more disorder than a real glass has, and the composition may really crystallise or unmix. VASP then calculated the cells in r²SCAN+rVV10 at one k-point, without spin. A cell counts as relaxed if no force is over 0.15 eV/Å. A learned potential proposes how the ions follow a strain or a field, and directions in which it slides are pinned. That can leave one cell's modulus a fifth too high. The moduli are Voigt's averages, an upper bound. Neighbours are counted within 0.4 Å of the sum of their covalent radii but not across four-membered rings, and their means are over the atoms. The mean bond length averages each kind of bond's median. The formation energy is from the elements' crystals and molecules, whose runs had their own cutoff and k-meshes, with no correction. The electrons' responses are plain r²SCAN's. The spectrum is of independent electrons on a finer mesh, with the empty bands raised by HSE06's shift. Tauc's line is fitted where α is 100,000 to 400,000 per cm. The index is at 1550 nm, from that spectrum alone. The index leaves out the defects' absorption, below the Tauc gap or under 0.25 eV in r²SCAN. A nearly gapless cell's index can be a fifth from the others'.", "check_against_measurements": {"summary": "Against measurements on chalcogenide films and glasses, this method's mean error, and its root-mean-square error in a change, were: density 3% low and 4% (32 cases, and 1 with no value); Young's modulus 14% low and 20% (32 cases); index 7% high and 11% (18 cases); dielectric constant κ 4% high and 24% (8 cases, and 2 with no value); Tauc gap 22% low and 29% (27 cases). Over amorphous materials of all sorts, they were 1% high and 2% for 50 bond lengths, and 1% high and 13% for 53 coordination numbers. Between like materials the Tauc gap did no better than predicting no change. There were too few cases to judge dielectric constant κ. No formation energy or thermal conductivity was compared.", "properties": {"density": {"bar": "met", "least_change_taken_as_resolved": "10%"}, "Young's modulus": {"bar": "missed, with an error in a change of 20%, against a bar of 13% and 44% for predicting no change", "least_change_taken_as_resolved": "22%"}, "refractive index": {"bar": "missed, with an error in a change of 11%, against a bar of 3.5% and 22% for predicting no change", "least_change_taken_as_resolved": "13%"}, "mean bond length": {"bar": "missed, with an error in a change of 2.7% among films, against a bar of 2% and 22% for predicting no change", "least_change_taken_as_resolved": "4%"}, "mean coordination number": {"bar": "missed, with an error in a change of 13% (15% among films), against a bar of 10% and 69% for predicting no change", "least_change_taken_as_resolved": "17%"}}, "failed": {"Tauc gap, between like materials": "an error in a change of 29%, against a bar of 9% and 24% for predicting no change"}}, "atoms_in_the_cell": {"Ge": 16, "Se": 84}, "density_g_per_cm3": 4.168, "youngs_modulus_gpa": 11.07, "mean_coordination": 2.32, "mean_bond_length_angstrom": 2.368, "formation_energy_ev_per_atom": -0.065, "bulk_modulus_gpa": 9.336, "shear_modulus_gpa": 4.25, "failures": [], "structure_from_the_learned_potential": {"cubic_cell_side_angstrom": 14.497, "positions_angstrom": {"Ge": [[13.655, 13.218, 12.762], [10.157, 9.308, 7.32], [3.757, 9.549, 1.377], [1.092, 8.328, 3.423], [0.667, 5.092, 1.452], [12.839, 1.795, 6.046], [8.549, 8.424, 11.104], [10.631, 5.367, 12.397], [3.645, 4.215, 14.379], [1.255, 7.441, 9.187], [9.504, 1.303, 6.688], [5.267, 1.492, 12.81], [13.073, 8.728, 5.034], [3.736, 9.781, 9.476], [13.135, 5.633, 10.512], [2.101, 12.83, 0.568]], "Se": [[1.792, 10.471, 0.436], [0.55, 4.198, 10.169], [4.703, 13.314, 6.343], [7.652, 1.755, 12.966], [10.9, 0.106, 8.211], [10.152, 14.108, 1.335], [8.323, 10.863, 4.293], [13.628, 14.107, 5.417], [13.736, 2.283, 13.017], [10.776, 2.264, 4.946], [10.811, 7.274, 0.925], [13.38, 7.568, 9.16], [7.581, 4.506, 6.914], [3.419, 8.685, 3.58], [4.25, 4.612, 5.663], [2.222, 4.139, 2.949], [4.051, 1.903, 0.314], [13.972, 13.087, 7.51], [2.201, 9.1, 7.782], [5.851, 10.672, 1.411], [10.118, 7.106, 8.211], [2.581, 12.398, 3.759], [5.78, 10.652, 8.608], [0.648, 10.325, 11.297], [4.347, 7.705, 10.51], [1.392, 14.017, 13.153], [4.153, 7.965, 14.165], [10.619, 9.261, 14.208], [1.457, 2.458, 6.81], [4.616, 2.551, 4.734], [11.105, 4.429, 10.259], [6.232, 7.116, 0.427], [2.815, 11.233, 11.132], [2.7, 1.149, 5.433], [0.33, 7.422, 1.385], [13.608, 12.019, 10.718], [14.317, 3.496, 5.403], [6.754, 9.903, 11.771], [1.11, 13.74, 2.524], [2.188, 7.513, 11.402], [7.077, 3.285, 1.243], [0.441, 7.254, 5.441], [5.259, 10.966, 6.356], [9.239, 13.042, 11.84], [8.529, 2.81, 8.235], [8.067, 14.257, 5.66], [8.51, 8.962, 5.641], [14.126, 10.217, 3.519], [6.833, 8.632, 2.198], [10.949, 13.203, 3.349], [11.731, 6.885, 4.39], [12.288, 10.136, 6.755], [4.562, 13.561, 3.248], [4.016, 5.329, 1.95], [13.073, 11.931, 0.207], [10.506, 9.759, 10.828], [1.979, 0.457, 9.46], [12.852, 9.807, 13.752], [9.565, 10.902, 9.004], [5.078, 4.849, 12.598], [10.386, 3.53, 13.916], [7.818, 11.605, 13.042], [7.853, 14.106, 1.711], [12.786, 6.389, 12.756], [1.706, 13.058, 7.962], [7.414, 1.592, 2.868], [4.766, 13.819, 11.962], [10.375, 10.946, 3.096], [1.4, 4.669, 13.72], [1.714, 5.244, 8.404], [5.366, 4.594, 7.716], [8.196, 0.506, 11.055], [6.456, 14.314, 7.435], [4.463, 3.043, 11.183], [9.102, 4.445, 1.168], [4.489, 13.197, 0.828], [9.938, 7.643, 3.091], [12.483, 1.827, 8.402], [13.868, 2.0, 0.865], [12.208, 0.605, 12.415], [13.073, 3.991, 1.77], [8.623, 6.612, 12.656], [7.944, 7.417, 9.004], [4.254, 0.166, 9.812]]}}, "structure_relaxed_by_dft": {"cubic_cell_side_angstrom": 14.59, "positions_angstrom": {"Ge": [[13.902, 12.991, 12.999], [10.278, 9.33, 7.43], [3.904, 9.432, 1.599], [1.081, 8.021, 3.46], [0.967, 4.918, 1.292], [12.362, 1.855, 6.444], [8.864, 8.278, 11.206], [11.024, 5.156, 12.35], [3.953, 4.203, 14.108], [1.561, 7.422, 9.178], [9.064, 1.333, 6.606], [5.475, 1.775, 11.991], [13.213, 8.53, 5.133], [3.929, 9.873, 9.381], [13.543, 5.604, 10.522], [2.068, 12.607, 0.864]], "Se": [[1.858, 10.246, 0.7], [0.972, 4.288, 10.304], [4.319, 13.724, 6.986], [7.81, 1.574, 12.449], [10.258, 14.064, 7.494], [9.317, 14.483, 1.177], [8.677, 11.779, 5.106], [13.43, 0.096, 5.187], [14.22, 1.967, 12.886], [10.479, 2.594, 5.182], [10.278, 7.497, 1.02], [13.769, 7.567, 9.222], [7.68, 4.503, 7.0], [3.417, 8.137, 3.569], [4.299, 4.665, 5.444], [2.685, 4.058, 2.691], [4.205, 1.842, 14.002], [13.735, 13.043, 6.848], [2.382, 9.122, 7.733], [5.846, 10.628, 2.319], [10.088, 7.062, 8.074], [2.358, 12.341, 4.132], [5.93, 10.836, 8.543], [0.909, 10.216, 11.379], [4.693, 7.851, 10.408], [1.585, 13.685, 13.397], [4.665, 8.226, 14.297], [10.579, 9.464, 14.381], [0.949, 2.207, 7.225], [4.095, 2.303, 5.259], [11.55, 4.336, 10.173], [6.935, 7.82, 0.433], [2.973, 11.305, 11.033], [1.84, 1.73, 5.095], [0.104, 7.101, 1.511], [13.789, 11.81, 10.948], [13.816, 3.702, 6.686], [7.053, 9.777, 11.821], [0.848, 13.473, 2.72], [2.598, 7.483, 11.366], [7.848, 4.263, 1.385], [0.449, 7.018, 5.535], [5.201, 11.598, 6.447], [9.441, 12.818, 12.123], [8.4, 2.775, 8.414], [7.139, 0.564, 5.508], [8.51, 9.579, 5.833], [14.272, 9.965, 3.572], [6.758, 8.479, 2.685], [10.59, 13.938, 3.091], [11.673, 6.872, 4.441], [12.468, 9.989, 6.833], [4.228, 13.647, 3.634], [4.501, 5.107, 1.636], [13.22, 11.788, 0.365], [10.86, 9.532, 10.928], [1.04, 14.428, 9.959], [12.912, 9.641, 14.063], [9.92, 10.858, 9.244], [5.575, 5.149, 12.654], [10.713, 3.241, 13.76], [7.921, 11.43, 13.251], [7.167, 0.562, 1.838], [13.071, 6.31, 12.774], [1.179, 13.117, 7.934], [7.404, 2.601, 2.978], [4.75, 0.011, 10.55], [10.431, 11.65, 3.421], [1.693, 4.78, 13.618], [1.954, 5.213, 8.378], [5.395, 4.841, 7.504], [8.37, 14.487, 10.885], [6.146, 0.378, 7.711], [5.105, 3.808, 10.789], [10.2, 4.168, 1.242], [4.37, 13.155, 1.274], [9.941, 7.998, 3.328], [11.731, 0.989, 8.567], [0.272, 1.637, 0.541], [12.52, 0.351, 12.711], [13.789, 3.375, 1.699], [8.995, 6.354, 12.644], [8.028, 7.44, 9.114], [2.847, 1.274, 9.771]]}}, "run_times": ["melt and quench on a learned NEP in LAMMPS, and an anneal on PET-MAD-S 1.6, 6 runs (100 atoms): 1,034 to 1,225 s each on 4 vCPUs (AMD EPYC).", "r²SCAN+rVV10 relaxation in VASP, 6 runs (100 atoms): 461 to 2,660 s each on 16 vCPUs (AMD EPYC, Intel Xeon).", "r²SCAN response to a field in VASP, 4 runs (100 atoms): 1,039 to 2,802 s each on 16 vCPUs (AMD EPYC, Intel Xeon).", "r²SCAN+rVV10 force constants in VASP, 4 runs (100 atoms): 502 to 746 s each on 16 vCPUs (AMD EPYC, Intel Xeon).", "r²SCAN+rVV10 elastic constants in VASP, 6 runs (100 atoms): 768 to 1,265 s each on 16 vCPUs (AMD EPYC, Intel Xeon).", "HSE06 levels in VASP, 4 runs (100 atoms): 193 to 287 s each on 16 vCPUs (AMD EPYC, Intel Xeon).", "r²SCAN optical spectrum in VASP, 4 runs (100 atoms): 425 to 730 s each on 16 vCPUs (AMD EPYC, Intel Xeon)."]}